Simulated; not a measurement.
{"formula": "AgFeS2", "space_group": "I-42d", "property": "orbital make-up of the electronic states", "method": {"name": "r²SCAN, with Löwdin's projections of the states", "program": "our DFT code", "known_error": "In our tests on 61 crystals, our DFT code and VASP agreed within 0.05 eV on a centre and 1 point on a share nine times in ten, but another choice of orbitals often changes a share by 10 to 60% of itself, and typically moves a centre by 0.1 eV, or by 0.3 for an early metal's d and 0.7 for a metal's p."}, "notes": ["Our DFT code projects the states on free atoms' orbitals, made orthogonal by Löwdin's method, and our own script averages over energy, so counts and shares are approximate.", "A shell's centre is the mean energy of the middle 80% of its filled states, over all its element's atoms, and its marks are the means around their 10% and 90% points. Its count includes its share of the bonds, so a formally empty shell has one too.", "Energies are from the valence-band top, and states are counted down to −12 eV, or −17 for S 3p. A shell may have gaps between its marks, so its centre is a mean and needn't be a level. Weight in a distant band can pull a mark far out, and the centre too.", "The shares of the highest filled and the lowest empty state are means over any states that are degenerate with them. Those within 0.3 eV can differ, since a flatter band nearby can outweigh that state.", "The rest of the states lies in shells that aren't named, such as most elements' outer s, or in no orbital, as between the atoms. Most metals' empty p shells aren't projected on, so their neighbours' counts and shares take in part of that weight.", "The remaining notes are on the crystal's structure and ground state.", "r²SCAN's large moments can open a gap in a chalcogenide or pnictide of Fe, Co or Ni that is really a metal, as FeSe is, though a real gap may also be over twice as wide.", "r²SCAN can choose the wrong magnetic order, or give one to a crystal that really has none."], "values": {"filled_shells": {"Ag 4d": {"electrons_per_atom": 9.8, "centre_eV": -3.23, "lower_mark_eV": -4.6, "upper_mark_eV": -1.3}, "Fe 3d": {"electrons_per_atom": 6.2, "centre_eV": -3.77, "lower_mark_eV": -5.2, "upper_mark_eV": -1.1}, "S 3p": {"electrons_per_atom": 4.9, "centre_eV": -3.15, "lower_mark_eV": -5.1, "upper_mark_eV": -0.6}}, "shares_within_0.3_eV_of_the_valence_band_top_percent": {"S 3p": 64, "Ag 4d": 20, "Fe 3d": 13, "the rest": 3}, "shares_within_0.3_eV_of_the_conduction_band_bottom_percent": {"Fe 3d": 83, "S 3p": 7, "Ag 4d": 1, "the rest": 9}, "shares_of_the_highest_filled_state_percent": {"S 3p": 71, "Ag 4d": 19, "Fe 3d": 8, "the rest": 2}, "shares_of_the_lowest_empty_state_percent": {"Fe 3d": 89, "S 3p": 1, "the rest": 10}}, "structure": {"cell": {"a": 5.653, "c": 10.398}, "sites": [["Ag", "4a", 0, 0, 0], ["Fe", "4b", 0, 0, 0.5], ["S", "8d", 0.2947, 0.25, 0.125]], "relaxed_in": "r²SCAN", "starting_structure": "a measured one from the Crystallography Open Database"}, "ground_state": {"method": "r²SCAN", "program": "our DFT code", "energy_above_hull_meV_per_atom": 0, "magnetic_order": "antiferromagnetic"}, "run_times": {"this_property": ["Our DFT code, r²SCAN single point with density of states (8 atoms, 6×6×6 k-mesh, 11×11×11 k-mesh for the density of states, spin-polarised): 39 s on 16 vCPUs (AMD EPYC)."]}}